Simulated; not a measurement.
{"formula": "CaBr2", "space_group": "Pnnm", "property": "relaxed structure and ground state", "method": {"name": "B3LYP", "program": "dft", "in_general": "The crystal is relaxed with density functional theory in a plane-wave PAW code, using B3LYP, a hybrid functional that was fitted to molecules, with a fifth of exact exchange, with spin. DFT starts from a learned potential's guess (PET-MAD or PET-OMat) where that lies near the starting structure, and from the starting structure too where the guess goes far. A few collinear magnetic orders are tried wherever a moment survives, and the relaxation keeps the starting symmetry unless such an order lowers it. All this is at 0 K, for perfectly ordered crystals, without zero-point energy, spin–orbit coupling, a Hubbard U or long-range dispersion forces. Here r²SCAN relaxes each crystal first and searches its magnetic orders. B3LYP then relaxes it again on a coarser k-mesh, and its energy is corrected to the usual mesh by the change that r²SCAN shows between the two. In HSE06, where we tested it, that leaves an error of about 2 meV per atom in an insulator, and up to 20 in a metal. Where both functionals give a crystal no moments and a gap of over 0.15 eV, and r²SCAN shows that the coarser mesh displaces its structure, that is corrected in the same way."}, "structure": {"cell": {"a": 6.91, "b": 6.934, "c": 4.427}, "sites": [["Ca", "2a", 0, 0, 0], ["Br", "4g", 0.3008, 0.3054, 0]], "relaxed_in": "B3LYP", "starting_structure": "a measured one from the Crystallography Open Database", "before_relaxation": {"space_group": "Pnnm", "cell": {"a": 6.584, "b": 6.871, "c": 4.342}, "sites": [["Ca", "2a", 0, 0, 0], ["Br", "4g", 0.275, 0.325, 0]]}}, "values": {"volume_Å3_per_atom": 35.35, "density_g_per_cm3": 3.13, "formation_energy_eV_per_atom": -2.331, "band_gap_eV": 5.91, "least_direct_gap_eV": 5.91, "magnetic_order": "none"}, "measured": ["Measured at an unlisted temperature: a = 6.584 Å, b = 6.871 Å and c = 4.342 Å (Brackett et al., Journal of Inorganic and Nuclear Chemistry 25, 1295, 1963; COD 4031227). The relaxed volume is 8.0% larger. In the measured cell, the relaxed fractional coordinates put every atom within 0.22 Å of its measured place."], "notes_on_the_results": {"notes": ["Relaxed CaBr₂: space group Pnnm, which is within 0.1 Å of space group P4_2/mnm, 6 atoms in the primitive cell, 35.35 Å³ per atom, 3.13 g/cm³", "Neighbours: Ca has 6 Br (4 at 2.93 and 2 at 2.97 Å) [CaBr₆ octahedron, angles 82 to 98°]. Br has 3 Ca (2 at 2.93 and 1 at 2.97 Å).", "Formation energy: −2.331 eV per atom, from fcc Ca (space group Fm-3m) and solid Br₂ (space group Cmce).", "Magnetism: no moments.", "r²SCAN had relaxed the crystal to 33.00 Å³ per atom.", "Band gap (B3LYP): 5.91 eV, direct, at Γ. On this structure r²SCAN's gap is 5.01 eV, and direct."]}, "run_times": {"this_calculation": ["r²SCAN single point, 4 runs (6 atoms): from 5 s (16 k-points) to 13 s (180 k-points) on 4 vCPUs, summing to 36 s.", "r²SCAN relaxation (6 atoms, 48 k-points, 4 steps): 8 s on 4 vCPUs (Intel Xeon).", "B3LYP relaxation (6 atoms, 16 k-points, 8 steps): 23 s on 16 vCPUs (AMD EPYC).", "r²SCAN single point with band energies, 2 runs (6 atoms, 48 k-points): 4 s (bands at 4 k-points) and 12 s (bands at 84 k-points) on 4 vCPUs (AMD EPYC).", "B3LYP single point with band energies (6 atoms, 45 k-points, bands at 4 k-points): 8 s on 16 vCPUs (AMD EPYC).", "Together these used 12 vCPU-minutes."]}}